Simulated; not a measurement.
{"series": "on β-Si₃N₄(0001) with 6.0 NH₂ and 6.0 NH per nm²: first SiH₂Cl₂ binds at N–H and loses Cl as HCl; and in this step the radical R takes a hydrogen from the grafted group's central atom", "what_changes": "the radical R", "about": "These values are gathered from the members' own records, and the series may have further members that aren't given here. A pair of members is compared in the methods that have both. The methods disagree on it if two put it in opposite orders, each by more than any stated margin, and it's otherwise too close to tell if one is within that margin. Signs are counted likewise. A percentage is null where the mean size is within the margin. Agreement between methods doesn't show that they're right.", "quantities": [{"quantity": "the barrier from the lowest earlier minimum on the surface to the saddle, in eV", "methods_and_checks": ["Plane-wave PAW DFT on slabs in VASP 6.6.1, with no zero-point terms. A learned potential proposed the structures, r²SCAN+rVV10 converged them, and any other method is a single point on those. This sort of step hasn't been checked against measurements. Where 17 of our saddles' energies from the gas were set against experiments, mostly for small molecules on silicon and metals, r²SCAN+rVV10 was off by 0.38 eV on average (70% of their mean size), and too low in 16. On the same structures the error was 0.30 eV (55%) in rev-vdW-DF2, 0.28 eV (51%) in RPBE. These checks, and any counts of repeated searches, are from calculations in our DFT code, another code. On our DFT code's structures for 81 cases, VASP's barriers and energies differed from that code's by a mean 0.016 eV in r²SCAN+rVV10 (1.4% of their mean size), by 0.009 eV or less in HSE06-D3(BJ) and RPBE (under 1%), and by 0.031 eV in rev-vdW-DF2 (3%). In the 38 quickest of 64 cases that were repeated whole, r²SCAN+rVV10's values differed by a median 0.013 eV (1%). But three of those searches ended with another path or site, and had values up to fourfold, or 1.5 eV, apart. RPBE has no dispersion term, so can put a state that dispersion binds, as it does a large adsorbed molecule, far too high. The methods' agreement is therefore also counted without it. A value “on a cluster” is a hybrid's on the slab, corrected to the named method on a cluster that is cut from it, and so isn't independent of that hybrid's."], "members": [{"member": "N", "note": "Its radical was aimed by rule, with no wider search.", "r²SCAN+rVV10": 0.42, "HSE06-D3(BJ)": 0.49, "rev-vdW-DF2": 0.28, "RPBE": 0.31}, {"member": "NH₂", "note": "Its radical was aimed by rule, with no wider search.", "r²SCAN+rVV10": 0.09, "CCSD(T) on a cluster": 0.27, "HSE06-D3(BJ)": 0.1, "rev-vdW-DF2": -0.03, "RPBE": 0.03, "ωB97M-V on a cluster": 0.23}], "agreement": {"margin": 0.03, "all methods but RPBE and CCSD(T) on a cluster and ωB97M-V on a cluster": {"on_each_member's_sign": {"agree": 1, "disagree": 0, "too_close_to_tell": 1}, "on_each_pair's_order": {"agree": 1, "disagree": 0}}, "all methods": {"on_each_member's_sign": {"agree": 1, "disagree": 0, "too_close_to_tell": 1}, "on_each_pair's_order": {"agree": 1, "disagree": 0}}, "HSE06-D3(BJ) against r²SCAN+rVV10": {"on_each_member's_sign": {"agree": 2, "disagree": 0}, "on_each_pair's_order": {"agree": 1, "disagree": 0}, "mean_difference": 0.04, "mean_absolute_difference_as_percent_of_the_mean_size": 15.7, "mean_absolute_difference_in_changes_between_members_as_percent_of_their_mean_size": 18.2}, "rev-vdW-DF2 against r²SCAN+rVV10": {"on_each_member's_sign": {"agree": 1, "disagree": 0, "too_close_to_tell": 1}, "on_each_pair's_order": {"agree": 1, "disagree": 0}, "mean_difference": -0.13, "mean_absolute_difference_as_percent_of_the_mean_size": 51.0, "mean_absolute_difference_in_changes_between_members_as_percent_of_their_mean_size": 6.1}, "RPBE against r²SCAN+rVV10": {"on_each_member's_sign": {"agree": 1, "disagree": 0, "too_close_to_tell": 1}, "on_each_pair's_order": {"agree": 1, "disagree": 0}, "mean_difference": -0.085, "mean_absolute_difference_as_percent_of_the_mean_size": 33.3, "mean_absolute_difference_in_changes_between_members_as_percent_of_their_mean_size": 15.2}}}, {"quantity": "the largest rise on the whole way from the reactants to the products, any desorption included, in eV", "methods_and_checks": ["Plane-wave PAW DFT on slabs in VASP 6.6.1, with no zero-point terms. A learned potential proposed the structures, r²SCAN+rVV10 converged them, and any other method is a single point on those. This sort of step hasn't been checked against measurements. Where 17 of our saddles' energies from the gas were set against experiments, mostly for small molecules on silicon and metals, r²SCAN+rVV10 was off by 0.38 eV on average (70% of their mean size), and too low in 16. On the same structures the error was 0.30 eV (55%) in rev-vdW-DF2, 0.28 eV (51%) in RPBE. These checks, and any counts of repeated searches, are from calculations in our DFT code, another code. On our DFT code's structures for 81 cases, VASP's barriers and energies differed from that code's by a mean 0.016 eV in r²SCAN+rVV10 (1.4% of their mean size), by 0.009 eV or less in HSE06-D3(BJ) and RPBE (under 1%), and by 0.031 eV in rev-vdW-DF2 (3%). In the 38 quickest of 64 cases that were repeated whole, r²SCAN+rVV10's values differed by a median 0.013 eV (1%). But three of those searches ended with another path or site, and had values up to fourfold, or 1.5 eV, apart. RPBE has no dispersion term, so can put a state that dispersion binds, as it does a large adsorbed molecule, far too high. The methods' agreement is therefore also counted without it. A value “on a cluster” is a hybrid's on the slab, corrected to the named method on a cluster that is cut from it, and so isn't independent of that hybrid's."], "members": [{"member": "N", "note": "Its radical was aimed by rule, with no wider search.", "r²SCAN+rVV10": 0.44, "HSE06-D3(BJ)": 0.49, "rev-vdW-DF2": 0.34, "RPBE": 0.34}, {"member": "NH₂", "note": "Its radical was aimed by rule, with no wider search.", "r²SCAN+rVV10": 0.23, "CCSD(T) on a cluster": 0.27, "HSE06-D3(BJ)": 0.23, "rev-vdW-DF2": 0.22, "RPBE": 0.03, "ωB97M-V on a cluster": 0.23}], "agreement": {"margin": 0.03, "all methods but RPBE and CCSD(T) on a cluster and ωB97M-V on a cluster": {"on_each_member's_sign": {"agree": 2, "disagree": 0}, "on_each_pair's_order": {"agree": 1, "disagree": 0}}, "all methods": {"on_each_member's_sign": {"agree": 1, "disagree": 0, "too_close_to_tell": 1}, "on_each_pair's_order": {"agree": 1, "disagree": 0}}, "HSE06-D3(BJ) against r²SCAN+rVV10": {"on_each_member's_sign": {"agree": 2, "disagree": 0}, "on_each_pair's_order": {"agree": 1, "disagree": 0}, "mean_difference": 0.025, "mean_absolute_difference_as_percent_of_the_mean_size": 7.5, "mean_absolute_difference_in_changes_between_members_as_percent_of_their_mean_size": 23.8}, "rev-vdW-DF2 against r²SCAN+rVV10": {"on_each_member's_sign": {"agree": 2, "disagree": 0}, "on_each_pair's_order": {"agree": 1, "disagree": 0}, "mean_difference": -0.055, "mean_absolute_difference_as_percent_of_the_mean_size": 16.4, "mean_absolute_difference_in_changes_between_members_as_percent_of_their_mean_size": 42.9}, "RPBE against r²SCAN+rVV10": {"on_each_member's_sign": {"agree": 1, "disagree": 0, "too_close_to_tell": 1}, "on_each_pair's_order": {"agree": 1, "disagree": 0}, "mean_difference": -0.15, "mean_absolute_difference_as_percent_of_the_mean_size": 44.8, "mean_absolute_difference_in_changes_between_members_as_percent_of_their_mean_size": 47.6}}}, {"quantity": "the saddle's energy from the gas, in eV", "methods_and_checks": ["Plane-wave PAW DFT on slabs in VASP 6.6.1, with no zero-point terms. A learned potential proposed the structures, r²SCAN+rVV10 converged them, and any other method is a single point on those. This sort of step hasn't been checked against measurements. Where 17 of our saddles' energies from the gas were set against experiments, mostly for small molecules on silicon and metals, r²SCAN+rVV10 was off by 0.38 eV on average (70% of their mean size), and too low in 16. On the same structures the error was 0.30 eV (55%) in rev-vdW-DF2, 0.28 eV (51%) in RPBE. These checks, and any counts of repeated searches, are from calculations in our DFT code, another code. On our DFT code's structures for 81 cases, VASP's barriers and energies differed from that code's by a mean 0.016 eV in r²SCAN+rVV10 (1.4% of their mean size), by 0.009 eV or less in HSE06-D3(BJ) and RPBE (under 1%), and by 0.031 eV in rev-vdW-DF2 (3%). In the 38 quickest of 64 cases that were repeated whole, r²SCAN+rVV10's values differed by a median 0.013 eV (1%). But three of those searches ended with another path or site, and had values up to fourfold, or 1.5 eV, apart. RPBE has no dispersion term, so can put a state that dispersion binds, as it does a large adsorbed molecule, far too high. The methods' agreement is therefore also counted without it. A value “on a cluster” is a hybrid's on the slab, corrected to the named method on a cluster that is cut from it, and so isn't independent of that hybrid's."], "members": [{"member": "N", "note": "Its radical was aimed by rule, with no wider search.", "r²SCAN+rVV10": 0.31, "HSE06-D3(BJ)": 0.41, "rev-vdW-DF2": 0.15, "RPBE": 0.34}, {"member": "NH₂", "note": "Its radical was aimed by rule, with no wider search.", "r²SCAN+rVV10": -0.15, "CCSD(T) on a cluster": 0.07, "HSE06-D3(BJ)": -0.12, "rev-vdW-DF2": -0.27, "RPBE": 0.01, "ωB97M-V on a cluster": 0.02}], "agreement": {"margin": 0.03, "all methods but RPBE and CCSD(T) on a cluster and ωB97M-V on a cluster": {"on_each_member's_sign": {"agree": 2, "disagree": 0}, "on_each_pair's_order": {"agree": 1, "disagree": 0}}, "all methods": {"on_each_member's_sign": {"agree": 1, "disagree": 1}, "on_each_pair's_order": {"agree": 1, "disagree": 0}}, "HSE06-D3(BJ) against r²SCAN+rVV10": {"on_each_member's_sign": {"agree": 2, "disagree": 0}, "on_each_pair's_order": {"agree": 1, "disagree": 0}, "mean_difference": 0.065, "mean_absolute_difference_as_percent_of_the_mean_size": 28.3, "mean_absolute_difference_in_changes_between_members_as_percent_of_their_mean_size": 15.2}, "rev-vdW-DF2 against r²SCAN+rVV10": {"on_each_member's_sign": {"agree": 2, "disagree": 0}, "on_each_pair's_order": {"agree": 1, "disagree": 0}, "mean_difference": -0.14, "mean_absolute_difference_as_percent_of_the_mean_size": 60.9, "mean_absolute_difference_in_changes_between_members_as_percent_of_their_mean_size": 8.7}, "RPBE against r²SCAN+rVV10": {"on_each_member's_sign": {"agree": 1, "disagree": 0, "too_close_to_tell": 1}, "on_each_pair's_order": {"agree": 1, "disagree": 0}, "mean_difference": 0.095, "mean_absolute_difference_as_percent_of_the_mean_size": 41.3, "mean_absolute_difference_in_changes_between_members_as_percent_of_their_mean_size": 28.3}}}, {"quantity": "the adsorption energy, in eV", "methods_and_checks": ["Plane-wave PAW DFT on slabs in VASP 6.6.1, with no zero-point terms. A learned potential proposed the structures, r²SCAN+rVV10 converged them, and any other method is a single point on those. This sort of step hasn't been checked against measurements. Where 17 of our saddles' energies from the gas were set against experiments, mostly for small molecules on silicon and metals, r²SCAN+rVV10 was off by 0.38 eV on average (70% of their mean size), and too low in 16. On the same structures the error was 0.30 eV (55%) in rev-vdW-DF2, 0.28 eV (51%) in RPBE. These checks, and any counts of repeated searches, are from calculations in our DFT code, another code. On our DFT code's structures for 81 cases, VASP's barriers and energies differed from that code's by a mean 0.016 eV in r²SCAN+rVV10 (1.4% of their mean size), by 0.009 eV or less in HSE06-D3(BJ) and RPBE (under 1%), and by 0.031 eV in rev-vdW-DF2 (3%). In the 38 quickest of 64 cases that were repeated whole, r²SCAN+rVV10's values differed by a median 0.013 eV (1%). But three of those searches ended with another path or site, and had values up to fourfold, or 1.5 eV, apart. RPBE has no dispersion term, so can put a state that dispersion binds, as it does a large adsorbed molecule, far too high. The methods' agreement is therefore also counted without it. A value “on a cluster” is a hybrid's on the slab, corrected to the named method on a cluster that is cut from it, and so isn't independent of that hybrid's."], "members": [{"member": "N", "note": "Its radical was aimed by rule, with no wider search.", "r²SCAN+rVV10": -0.11, "HSE06-D3(BJ)": -0.09, "rev-vdW-DF2": -0.13, "RPBE": 0.03}, {"member": "NH₂", "note": "Its radical was aimed by rule, with no wider search.", "r²SCAN+rVV10": -0.23, "CCSD(T) on a cluster": -0.2, "HSE06-D3(BJ)": -0.22, "rev-vdW-DF2": -0.24, "RPBE": -0.02, "ωB97M-V on a cluster": -0.21}], "agreement": {"margin": 0.03, "all methods but RPBE and CCSD(T) on a cluster and ωB97M-V on a cluster": {"on_each_member's_sign": {"agree": 2, "disagree": 0}, "on_each_pair's_order": {"agree": 1, "disagree": 0}}, "all methods": {"on_each_member's_sign": {"agree": 0, "disagree": 0, "too_close_to_tell": 2}, "on_each_pair's_order": {"agree": 1, "disagree": 0}}, "HSE06-D3(BJ) against r²SCAN+rVV10": {"on_each_member's_sign": {"agree": 2, "disagree": 0}, "on_each_pair's_order": {"agree": 1, "disagree": 0}, "mean_difference": 0.015, "mean_absolute_difference_as_percent_of_the_mean_size": 8.8, "mean_absolute_difference_in_changes_between_members_as_percent_of_their_mean_size": 8.3}, "rev-vdW-DF2 against r²SCAN+rVV10": {"on_each_member's_sign": {"agree": 2, "disagree": 0}, "on_each_pair's_order": {"agree": 1, "disagree": 0}, "mean_difference": -0.015, "mean_absolute_difference_as_percent_of_the_mean_size": 8.8, "mean_absolute_difference_in_changes_between_members_as_percent_of_their_mean_size": 8.3}, "RPBE against r²SCAN+rVV10": {"on_each_member's_sign": {"agree": 0, "disagree": 0, "too_close_to_tell": 2}, "on_each_pair's_order": {"agree": 1, "disagree": 0}, "mean_difference": 0.175, "mean_absolute_difference_as_percent_of_the_mean_size": 102.9, "mean_absolute_difference_in_changes_between_members_as_percent_of_their_mean_size": 58.3}}}, {"quantity": "the reaction energy, in eV", "methods_and_checks": ["Plane-wave PAW DFT on slabs in VASP 6.6.1, with no zero-point terms. A learned potential proposed the structures, r²SCAN+rVV10 converged them, and any other method is a single point on those. This sort of step hasn't been checked against measurements. Where 17 of our saddles' energies from the gas were set against experiments, mostly for small molecules on silicon and metals, r²SCAN+rVV10 was off by 0.38 eV on average (70% of their mean size), and too low in 16. On the same structures the error was 0.30 eV (55%) in rev-vdW-DF2, 0.28 eV (51%) in RPBE. These checks, and any counts of repeated searches, are from calculations in our DFT code, another code. On our DFT code's structures for 81 cases, VASP's barriers and energies differed from that code's by a mean 0.016 eV in r²SCAN+rVV10 (1.4% of their mean size), by 0.009 eV or less in HSE06-D3(BJ) and RPBE (under 1%), and by 0.031 eV in rev-vdW-DF2 (3%). In the 38 quickest of 64 cases that were repeated whole, r²SCAN+rVV10's values differed by a median 0.013 eV (1%). But three of those searches ended with another path or site, and had values up to fourfold, or 1.5 eV, apart. RPBE has no dispersion term, so can put a state that dispersion binds, as it does a large adsorbed molecule, far too high. The methods' agreement is therefore also counted without it. A value “on a cluster” is a hybrid's on the slab, corrected to the named method on a cluster that is cut from it, and so isn't independent of that hybrid's."], "members": [{"member": "N", "note": "Its radical was aimed by rule, with no wider search.", "r²SCAN+rVV10": 0.33, "HSE06-D3(BJ)": 0.26, "rev-vdW-DF2": 0.21, "RPBE": 0.04}, {"member": "NH₂", "note": "Its radical was aimed by rule, with no wider search.", "r²SCAN+rVV10": -0.81, "CCSD(T) on a cluster": -0.74, "HSE06-D3(BJ)": -0.9, "rev-vdW-DF2": -0.97, "RPBE": -0.96, "ωB97M-V on a cluster": -0.78}], "agreement": {"margin": 0.03, "all methods but RPBE and CCSD(T) on a cluster and ωB97M-V on a cluster": {"on_each_member's_sign": {"agree": 2, "disagree": 0}, "on_each_pair's_order": {"agree": 1, "disagree": 0}}, "all methods": {"on_each_member's_sign": {"agree": 2, "disagree": 0}, "on_each_pair's_order": {"agree": 1, "disagree": 0}}, "HSE06-D3(BJ) against r²SCAN+rVV10": {"on_each_member's_sign": {"agree": 2, "disagree": 0}, "on_each_pair's_order": {"agree": 1, "disagree": 0}, "mean_difference": -0.08, "mean_absolute_difference_as_percent_of_the_mean_size": 14.0, "mean_absolute_difference_in_changes_between_members_as_percent_of_their_mean_size": 1.8}, "rev-vdW-DF2 against r²SCAN+rVV10": {"on_each_member's_sign": {"agree": 2, "disagree": 0}, "on_each_pair's_order": {"agree": 1, "disagree": 0}, "mean_difference": -0.14, "mean_absolute_difference_as_percent_of_the_mean_size": 24.6, "mean_absolute_difference_in_changes_between_members_as_percent_of_their_mean_size": 3.5}, "RPBE against r²SCAN+rVV10": {"on_each_member's_sign": {"agree": 2, "disagree": 0}, "on_each_pair's_order": {"agree": 1, "disagree": 0}, "mean_difference": -0.22, "mean_absolute_difference_as_percent_of_the_mean_size": 38.6, "mean_absolute_difference_in_changes_between_members_as_percent_of_their_mean_size": 12.3}}}]}